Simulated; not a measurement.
{"title": "SiCl₂(g) + H* → SiHCl₂*, at a surface Ge atom next to Si on H-covered Si(001)-2×1", "sort": "insertion in a surface bond", "process": "epitaxy on Si from the vapour, or its doping, pretreatment or contamination", "equation": "SiCl₂(g) + H* → SiHCl₂*", "surface": "H-covered Si(001)-2×1: rows of dimers, eight to a cell. Each dangling bond bears H. The site is the two atoms of one dimer (Ge and Si), which each bear H. The step takes place at the first of those two atoms. In the equation, * marks a group on the surface.", "molecules": ["dichlorosilylene"], "series": [{"series": "insertion in a surface bond, as the reaction changes (crystal: Si; face: (001)-2×1; cover of the other sites: H; at a surface Ge atom next to Si)", "what_changes": "the reaction", "here": "SiCl₂(g) + H* → SiHCl₂*"}, {"series": "insertion in a surface bond, as the site's atoms change (reaction: SiCl₂(g) + H* → SiHCl₂*; crystal: Si; face: (001)-2×1; cover of the other sites: H)", "what_changes": "the site's atoms", "here": "at a surface Ge atom next to Si"}], "method": {"slab": "The slab has 7 atomic layers, and was built at the bulk's r²SCAN+rVV10 lattice constants. Its lowest two layers are held, as is the underside's ending of H. The top's reconstruction and cover were chosen, and weren't tested against others. For this record DFT relaxed all but the 64 held atoms of the slab's 160 (GeSi₁₁₁H₄₈), in a periodic cell of 15.37 by 15.37 Å at 90° (2.36 nm²) that is 25 Å high.", "dft": "Plane-wave PAW DFT in our DFT code, with a cutoff of 510 eV (around which the plane waves fade out), the single k-point (0.25, 0.25), Gaussian smearing of 0.02 eV and a dipole correction. Each gas is one molecule in a box, at the same cutoff. Structures were converged on r²SCAN+rVV10's own forces, to 0.03 eV/Å unless a doubt says otherwise, by our optimiser, in which a learned potential only chooses the next point. Each energy is then a single point with a search for lower electronic states, magnetic ones included. The values in HSE06-D3(BJ), rev-vdW-DF2, RPBE and ωB97M-V are such single points on r²SCAN+rVV10's structures, and not those methods' own minima or saddles. RPBE has no dispersion term, so can put a state that dispersion binds, as it does a large adsorbed molecule, far too high.", "search": "Paths were searched with the potential PET-MAD (PET-MAD-S 1.6, learned from r²SCAN without spin), with D3(BJ) added. From 1 choice of reacting atoms it relaxed 108 poses with the bonds half made, tried to climb from 17 of them to saddles, and drove the bonds from 10 other starts, and found 26 paths, repeats included. 5 of the lowest paths were then tried in DFT. The record gives one that runs downhill from the gas if there is one, and otherwise the lowest, preferring those without side reactions. Each saddle has a negative curvature in DFT, and was followed down on both sides. A lower path, or another reaction altogether, may exist. Any barrier between the gas and the path's start wasn't searched for in DFT.", "zero_point_terms": "They are harmonic, from the vibrations of 9 atoms at and around the reacting bonds, with all the others held. Each is for r²SCAN+rVV10's own states, and needn't suit a method whose value is between others.", "warnings": "The optimiser's points go through the program's interface for dynamics, which can warn of a trajectory's energy whenever the search jumps to an unrelated structure. A real change of electronic state at a given structure shows against its single point, and is then listed as a doubt."}, "known_errors": ["This sort of step hasn't been checked against measurements. Where 17 of our saddles' energies from the gas were set against experiments, mostly for small molecules on silicon and metals, r²SCAN+rVV10 was off by 0.38 eV on average (70% of their mean size), and too low in 16. On the same structures the error was 0.30 eV (55%) in rev-vdW-DF2, 0.28 eV (51%) in RPBE.", "In 94 random steps of this kind, a second search with two to four times the tries found a path more than 0.1 eV lower, or one with no barrier, in 6, where barriers averaged 1.0 eV. Six slower ones hadn't ended, and neither search can find a mechanism that wasn't among its routes.", "On our structures, mostly of non-metals, VASP's single points repeated 133 of r²SCAN+rVV10's barriers to 0.008 eV on average (1% of their mean size), and 159 reaction energies to 0.012 eV (1%). A finer k-mesh moved such values by under 0.01 eV on average (under 1%), and by 0.17 eV at most.", "Energies are electronic ones, extrapolated to no smearing, with no zero-point, thermal or entropy terms and no spin–orbit coupling. They hold for this slab and coverage, and the slab's size wasn't varied for this case."], "reacting_bonds": {"site_and_mechanism": "the Si atom enters the Ge–H bond", "bonds_to_form": ["Si161–Ge11", "Si161–H159"], "bonds_to_break": ["Ge11–H159"]}, "outcome": "One saddle was found on the path.", "values": [{"quantity": "barrier", "definition": "The energy of the saddle less that of the adsorbed complex. The path itself starts 0.05 eV above the latter, and no barrier between those two was calculated.", "eV": {"r²SCAN+rVV10": 0.63, "HSE06-D3(BJ)": 0.64, "rev-vdW-DF2": 0.69, "RPBE": 0.58, "ωB97M-V": 0.82}, "agreement": "The slab's 4 methods with dispersion span 0.19 eV, or 30% of r²SCAN+rVV10's value.", "zero_point_term_to_add_eV": {"r²SCAN+rVV10": -0.02}}, {"quantity": "saddle's energy from the gas", "definition": "The energy of the saddle less that of the reactants apart. It's negative where the saddle lies below the gas's level.", "eV": {"r²SCAN+rVV10": -0.01, "HSE06-D3(BJ)": -0.15, "rev-vdW-DF2": 0.1, "RPBE": 0.78, "ωB97M-V": 0.31}, "agreement": "The slab's 4 methods with dispersion disagree on the sign, and span 0.46 eV.", "zero_point_term_to_add_eV": {"r²SCAN+rVV10": -0.01}}, {"quantity": "reverse barrier", "definition": "The energy of the saddle less that of the path's end.", "eV": {"r²SCAN+rVV10": 2.16, "HSE06-D3(BJ)": 2.16, "rev-vdW-DF2": 1.97, "RPBE": 1.98, "ωB97M-V": 2.3}, "agreement": "The slab's 4 methods with dispersion span 0.33 eV, or 15% of r²SCAN+rVV10's value.", "zero_point_term_to_add_eV": {"r²SCAN+rVV10": -0.08}}, {"quantity": "largest rise", "definition": "Each method's own largest rise from one state to a later one, between the reactants and the products, among the states that it calculated. In r²SCAN+rVV10 it's from the adsorbed complex to the saddle.", "eV": {"r²SCAN+rVV10": 0.63, "HSE06-D3(BJ)": 0.64, "rev-vdW-DF2": 0.69, "RPBE": 0.78, "ωB97M-V": 0.82}, "agreement": "The slab's 4 methods with dispersion span 0.19 eV, or 30% of r²SCAN+rVV10's value.", "zero_point_term_to_add_eV": {"r²SCAN+rVV10": -0.02}}, {"quantity": "adsorption energy", "definition": "The energy of the adsorbed complex less that of the reactants apart. It's negative where the gas binds, before it reacts. Only places near the reacting sites were searched.", "eV": {"r²SCAN+rVV10": -0.64, "HSE06-D3(BJ)": -0.78, "rev-vdW-DF2": -0.59, "RPBE": 0.21, "ωB97M-V": -0.51}, "agreement": "The slab's 4 methods with dispersion agree on the sign, and span 0.27 eV, or 42% of r²SCAN+rVV10's value. RPBE, without dispersion, has the opposite sign to r²SCAN+rVV10.", "zero_point_term_to_add_eV": {"r²SCAN+rVV10": 0.02}}, {"quantity": "reaction energy", "definition": "The energy of the path's end less that of the reactants apart. It's negative where the step releases energy. The product is the minimum in which this path ends, and may not be the lowest.", "eV": {"r²SCAN+rVV10": -2.17, "HSE06-D3(BJ)": -2.3, "rev-vdW-DF2": -1.87, "RPBE": -1.2, "ωB97M-V": -1.99}, "agreement": "The slab's 4 methods with dispersion agree on the sign, and span 0.43 eV, or 20% of r²SCAN+rVV10's value. RPBE, without dispersion, has the same sign as r²SCAN+rVV10.", "zero_point_term_to_add_eV": {"r²SCAN+rVV10": 0.08}}], "rate_constants": {"about": "log₁₀ of rates in s⁻¹ over one saddle at one site, by harmonic transition-state theory. Each takes its method's energies, and r²SCAN+rVV10's quantum vibrations of the atoms that the zero-point terms cover, with those under 50 cm⁻¹ raised to that. The spread is that of the methods with dispersion. It isn't the whole error, since tunnelling, other paths, anharmonic motion and the other atoms' entropy are left out. None is given where a barrier is too low for the theory, or from a molecule that the method binds by under 3kT. They haven't been checked against measurements, and aren't rates of growth or etching.", "tables": [{"of": "From the gas over the saddle. It's for a free site and an ideal gas at 1 Torr, and holds while adsorbed molecules mostly desorb again. None is given where they would mostly fill the site.", "rates": [{"celsius": 400, "log10_per_second": {"r²SCAN+rVV10": 1.1, "HSE06-D3(BJ)": 2.1, "rev-vdW-DF2": 0.3, "RPBE": -4.8, "ωB97M-V": -1.3}, "spread_in_decades": 3.4}, {"celsius": 600, "log10_per_second": {"r²SCAN+rVV10": 1.3, "HSE06-D3(BJ)": 2.1, "rev-vdW-DF2": 0.6, "RPBE": -3.3, "ωB97M-V": -0.6}, "spread_in_decades": 2.7}, {"celsius": 800, "log10_per_second": {"r²SCAN+rVV10": 1.5, "HSE06-D3(BJ)": 2.1, "rev-vdW-DF2": 0.9, "RPBE": -2.3, "ωB97M-V": -0.1}, "spread_in_decades": 2.2}, {"celsius": 1000, "log10_per_second": {"r²SCAN+rVV10": 1.6, "HSE06-D3(BJ)": 2.1, "rev-vdW-DF2": 1.1, "RPBE": -1.6, "ωB97M-V": 0.3}, "spread_in_decades": 1.8}]}, {"of": "From the adsorbed complex over the saddle. The molecule can desorb instead, so this doesn't rank gases by how readily they react.", "rates": [{"celsius": 400, "log10_per_second": {"r²SCAN+rVV10": 8.1, "HSE06-D3(BJ)": 8.1, "rev-vdW-DF2": 7.7, "RPBE": null, "ωB97M-V": 6.7}, "spread_in_decades": 1.4}, {"celsius": 600, "log10_per_second": {"r²SCAN+rVV10": 9.2, "HSE06-D3(BJ)": 9.2, "rev-vdW-DF2": 8.9, "RPBE": null, "ωB97M-V": 8.1}, "spread_in_decades": 1.1}, {"celsius": 800, "log10_per_second": {"r²SCAN+rVV10": 9.9, "HSE06-D3(BJ)": 9.8, "rev-vdW-DF2": 9.6, "RPBE": null, "ωB97M-V": 9.0}, "spread_in_decades": 0.9}, {"celsius": 1000, "log10_per_second": {"r²SCAN+rVV10": 10.3, "HSE06-D3(BJ)": 10.3, "rev-vdW-DF2": 10.1, "RPBE": null, "ωB97M-V": 9.6}, "spread_in_decades": 0.7}]}, {"of": "Backwards from the path's end over the saddle.", "rates": [{"celsius": 400, "log10_per_second": {"r²SCAN+rVV10": -2.4, "HSE06-D3(BJ)": -2.4, "rev-vdW-DF2": -1.0, "RPBE": -1.1, "ωB97M-V": -3.5}, "spread_in_decades": 2.5}, {"celsius": 600, "log10_per_second": {"r²SCAN+rVV10": 1.2, "HSE06-D3(BJ)": 1.2, "rev-vdW-DF2": 2.3, "RPBE": 2.2, "ωB97M-V": 0.4}, "spread_in_decades": 1.9}, {"celsius": 800, "log10_per_second": {"r²SCAN+rVV10": 3.5, "HSE06-D3(BJ)": 3.5, "rev-vdW-DF2": 4.4, "RPBE": 4.3, "ωB97M-V": 2.8}, "spread_in_decades": 1.6}, {"celsius": 1000, "log10_per_second": {"r²SCAN+rVV10": 5.1, "HSE06-D3(BJ)": 5.1, "rev-vdW-DF2": 5.8, "RPBE": 5.7, "ωB97M-V": 4.5}, "spread_in_decades": 1.3}]}]}, "states": {"about": "All of these are r²SCAN+rVV10's, unless a key names another method. An atom's number is its place in the cell, and a bonded neighbour is any atom within about 1.3 times the sum of the covalent radii, which at a saddle can be a mere contact. Energies count from the surface before the step, with any arriving gas far away. An imaginary wavenumber is from DFT's curvature along a direction that the optimiser's model gave, so its size is a lower limit. Stiff vibrations are the harmonic ones above 1300 cm⁻¹, of the atoms around the reacting bonds alone. Bader's charges are left out where their basins were doubtful, and on a slab with covalent bonds between like atoms, where their signs can mislead. Löwdin's are on another scale, and are too positive by the electrons that their orbitals miss, as their mean shows. A slab's gap and edges are those of the whole thin slab at its k-points, surface states and underside included, so they aren't the material's own. Those points omit Γ, so they can overstate even the slab's gap, and serve only to compare states. Where a molecule has no bound empty level, its LUMO is a state of its box. The dipole is the whole cell's, and is positive where its positive end is on top.", "in_order": [{"state": "the surface before the step", "is": "a minimum", "lengths_Å": {"Ge11–H159": 1.54}, "stiff_vibrations_per_cm": [2064, 2160], "bonded_neighbours_Å": {"Ge11": "H159 1.54, Si23 2.39, Si27 2.39, Si12 2.45", "H159": "Ge11 1.54"}, "loewdin_charges_e": {"Ge11": 0.03, "H159": -0.01, "mean of all atoms": 0.04}, "gap_eV": {"r²SCAN+rVV10": 1.98, "HSE06-D3(BJ)": 2.44}, "band_edges_from_the_vacuum_eV": {"r²SCAN+rVV10": {"highest_filled": -5.37, "lowest_empty": -3.39}, "HSE06-D3(BJ)": {"highest_filled": -5.62, "lowest_empty": -3.18}}, "dipole_e_Å": 0.21}, {"state": "the arriving gas", "is": "a molecule of SiCl₂", "bonded_neighbours_Å": {"Si161": "Cl162 2.08, Cl163 2.08"}, "loewdin_charges_e": {"Si161": 0.6, "mean of all atoms": 0.06}, "homo_lumo_gap_eV": {"r²SCAN+rVV10": 3.3, "HSE06-D3(BJ)": 4.12}}, {"state": "the adsorbed complex", "is": "a minimum off the path, the lowest that was found with the gas whole, which may lie at another site", "energy_eV": -0.64, "lengths_Å": {"Si161–H159": 1.76, "Si161–Ge11": 3.3}, "stiff_vibrations_per_cm": [1567, 2164], "bonded_neighbours_Å": {"Ge11": "H159 1.64, Si27 2.39, Si23 2.39, Si12 2.44", "H159": "Ge11 1.64, Si161 1.76", "Si161": "H159 1.76, Cl162 2.12, Cl163 2.13"}, "loewdin_charges_e": {"Ge11": 0.13, "H159": -0.08, "Si161": 0.53, "mean of all atoms": 0.04}, "gap_eV": {"r²SCAN+rVV10": 1.94, "HSE06-D3(BJ)": 2.4}, "dipole_e_Å": 0.01}, {"state": "the path's start", "is": "a minimum", "energy_eV": -0.6, "lengths_Å": {"Si161–Ge11": 3.01, "Si161–H159": 2.29, "Ge11–H159": 1.56}, "other_bonds_since_the_reactants": "Si10–Si161 formed"}, {"state": "the saddle", "is": "a saddle", "energy_eV": -0.01, "lengths_Å": {"Si161–Ge11": 2.45, "Si161–H159": 1.64, "Ge11–H159": 1.98}, "angles_deg": {"H159–Ge11–Si161": 42, "Ge11–H159–Si161": 84}, "imaginary_wavenumber_per_cm": 425, "stiff_vibrations_per_cm": [1518, 2164], "bonded_neighbours_Å": {"Ge11": "Si23 2.38, Si27 2.38, Si161 2.45, Si12 2.51", "H159": "Si161 1.64", "Si161": "H159 1.64, Cl162 2.08, Cl163 2.08, Ge11 2.45"}, "loewdin_charges_e": {"Ge11": 0.1, "H159": -0.03, "Si161": 0.49, "mean of all atoms": 0.04}, "gap_eV": {"r²SCAN+rVV10": 1.44, "HSE06-D3(BJ)": 1.92}, "dipole_e_Å": -0.15}, {"state": "the path's end", "is": "a minimum", "energy_eV": -2.17, "lengths_Å": {"Si161–Ge11": 2.38, "Si161–H159": 1.48, "Ge11–H159": 3.31}, "stiff_vibrations_per_cm": [2158, 2228], "bonded_neighbours_Å": {"Ge11": "Si161 2.38, Si23 2.40, Si27 2.40, Si12 2.45", "H159": "Si161 1.48", "Si161": "H159 1.48, Cl163 2.06, Cl162 2.06, Ge11 2.38"}, "loewdin_charges_e": {"Ge11": -0.14, "H159": -0.07, "Si161": 0.82, "mean of all atoms": 0.04}, "gap_eV": {"r²SCAN+rVV10": 1.98, "HSE06-D3(BJ)": 2.44}, "dipole_e_Å": 0.15}]}, "structures": {"about": "Positions in Å of the reacting groups and the atoms that hold them, with the vacuum along +z. The slab is periodic in its plane, so two bonded atoms may be printed a cell apart. The minima and saddles are r²SCAN+rVV10's.", "the path's start": "Si10 3.08 7.69 14.95; Ge11 8.46 7.69 14.98; Si12 10.92 7.69 14.98; Si23 7.80 5.73 13.77; Si27 7.80 9.64 13.77; H159 7.96 7.69 16.45; Si161 5.69 7.69 16.15; Cl162 5.70 6.05 17.47; Cl163 5.70 9.34 17.45", "the saddle": "Si10 3.12 7.69 15.01; Ge11 8.32 7.69 14.87; Si12 10.82 7.69 15.01; Si23 7.78 5.68 13.71; Si27 7.78 9.70 13.71; H159 8.12 7.69 16.84; Si161 6.51 7.69 16.53; Cl162 6.12 6.01 17.69; Cl163 6.11 9.38 17.68", "the path's end": "Si10 3.10 7.69 15.00; Ge11 8.39 7.69 15.01; Si12 10.84 7.69 15.00; Si23 7.79 5.73 13.76; Si27 7.79 9.64 13.76; H159 8.18 7.68 18.32; Si161 7.31 7.68 17.13; Cl162 6.09 6.03 17.28; Cl163 6.10 9.34 17.29"}, "run_times": ["relaxations with the learned potential PET-MAD and D3(BJ) (160 atoms): 20 s on 8 vCPUs (Intel Xeon).", "search for the step's paths with the learned potential PET-MAD and D3(BJ) (163 atoms): 3,131 s on 16 vCPUs (Intel Xeon).", "r²SCAN+rVV10 relaxation in our DFT code, with the learned potential PET-MAD choosing the steps, 4 runs (160 to 163 atoms): 50 to 151 s each on 16 vCPUs (AMD EPYC).", "r²SCAN+rVV10 single point in our DFT code, with a search for lower electronic states, 7 runs (160 to 163 atoms): 124 to 233 s each on 16 vCPUs (AMD EPYC, Intel Xeon).", "r²SCAN+rVV10 relaxation of a molecule in our DFT code, with the learned potential PET-MAD choosing the steps (3 atoms): 15 s on 8 vCPUs (AMD EPYC).", "r²SCAN+rVV10 single point of a molecule in our DFT code, with a search for lower electronic states (3 atoms): 24 s on 8 vCPUs (AMD EPYC).", "r²SCAN+rVV10 search for saddles and their ends in our DFT code, with the learned potential PET-MAD choosing the steps (163 atoms): 1,017 s on 16 vCPUs (AMD EPYC).", "rev-vdW-DF2 single point of a molecule in our DFT code, with a search for lower electronic states (3 atoms): 11 s on 8 vCPUs (AMD EPYC).", "RPBE single point of a molecule in our DFT code, with a search for lower electronic states (3 atoms): 6 s on 8 vCPUs (AMD EPYC).", "HSE06-D3(BJ) single point of a molecule in our DFT code, with a search for lower electronic states (3 atoms): 16 s on 8 vCPUs (AMD EPYC).", "ωB97M-V single point of a molecule in our DFT code, with a search for lower electronic states (3 atoms): 31 s on 8 vCPUs (AMD EPYC).", "rev-vdW-DF2 single point in our DFT code, with a search for lower electronic states (160 atoms): 77 s on 16 vCPUs (AMD EPYC).", "RPBE single point in our DFT code, with a search for lower electronic states (160 atoms): 61 s on 16 vCPUs (AMD EPYC).", "HSE06-D3(BJ) single point in our DFT code, with a search for lower electronic states (160 atoms): 28 s on one H200.", "ωB97M-V single point in our DFT code, with a search for lower electronic states (160 atoms): 63 s on one H200.", "rev-vdW-DF2 single points on 3 structures in our DFT code, with a search for lower electronic states (163 atoms): 240 s on 16 vCPUs (AMD EPYC).", "RPBE single points on 3 structures in our DFT code, with a search for lower electronic states (163 atoms): 187 s on 16 vCPUs (AMD EPYC).", "HSE06-D3(BJ) single points on 3 structures in our DFT code, with a search for lower electronic states (163 atoms): 66 s on one H200.", "ωB97M-V single points on 3 structures in our DFT code, with a search for lower electronic states (163 atoms): 233 s on one H200.", "r²SCAN+rVV10 force constants by finite differences in our DFT code, 4 runs (160 to 163 atoms): 520 to 891 s each on 16 vCPUs (AMD EPYC).", "r²SCAN+rVV10 force constants by finite differences in our DFT code (3 atoms): 42 s on 8 vCPUs (AMD EPYC)."]}